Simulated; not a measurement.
{"guest": "Hf", "face": "IrAl(110)", "about": "Hf in place of Ir, from the face inwards. That bears on whether it gathers at the face of a growing film of IrAl, or is buried in it. The face was cut from the crystal with a = 3.01 Å, with Al and Ir outermost.", "method": "Plane-wave PAW DFT in VASP 6.6.1, with its usual datasets at 450 eV. rev-vdW-DF2 made the structures, from the proposals of the learned potential PET-MAD. RPBE, BEEF-vdW and r²SCAN+rVV10 are single points on those, with all lengths scaled to each one's own lattice. The face is an ideal one, in a small cell with no other defect, and energies are electronic unless they say otherwise. The slab is Al24Ir24, 10.8 Å thick with its lowest 16 atoms held, in a cell of 0.51 nm² by 24.1 Å. Its k-mesh is 3×3 for structures and 5×5 for energies, which are extrapolated from a Gaussian smearing of 0.2 eV, and have a dipole correction. The slab's runs have no spin, and each state was tested for a magnet from one start in rev-vdW-DF2. Against rev-vdW-DF2's, lengths are +0.8% in RPBE, +0.5% in BEEF-vdW, -0.5% in r²SCAN+rVV10. The guest is counted from solid Hf, and the atom that it replaces from solid Ir, which needn't be in equilibrium with this compound.", "search": "One Ir atom was replaced in each of 3 of its planes. At each site, PET-MAD relaxed 32 starts up to 1.5 Å off the site, and DFT the lowest one or two that stayed within 2.4 Å of it and left the other atoms on theirs. Any structure in which whole planes of the film had slid was set aside, even if lower, since these values are for the unfaulted film. The guest may be lower between the atoms, on top of the face, or where a neighbour has filled the site, none of which is sought here, and nor is any barrier.", "known_errors": ["Our check against measurements, mostly quoted ones, had only lone atoms in pure metals, with no halogen and only two on a lattice site. It added the interstitials' zero-point energies. For the deepest H's energy against the enthalpy of solution in the bulk, in 14 cases (H), rev-vdW-DF2 was off by a mean 0.11 eV (24% of their mean size), and by 21% in the changes between them, which met our mark. The first figure is 42% in RPBE, 52% in BEEF-vdW and 23% in r²SCAN+rVV10. For the face's state against the deepest, beside the enthalpy of segregation, in 15 cases (C, S, Si and H), rev-vdW-DF2 was off by a mean 0.29 eV (23% of their mean size), and by 56% in the changes between them, which missed our mark. The first figure is 25% in RPBE, 25% in BEEF-vdW and 30% in r²SCAN+rVV10. Those on a lattice site were off by 0.70 eV (50%) and 0.75 eV (79%), against measurements that we had marked beforehand as weak.", "In random samples, the differences between a case's states and tops moved by a mean 0.01 eV (1% of their mean size) and at most 0.10 eV, in 174 cases, with two more k-points each way in rev-vdW-DF2. Lone atoms' formation energies then moved by a mean 0.01 eV (1% of their mean size) and at most 0.14 eV, in 171 cases. The Bader charges' grid wasn't tested.", "Our DFT code, a second code with its own datasets, differed on the energies between states and tops by a mean 0.02 eV (1% of their mean size) and at most 0.14 eV, in 122 cases, and in r²SCAN+rVV10 by a mean 0.02 eV (1% of their mean size) and at most 0.15 eV, in 122 cases. It didn't repeat the formation energies.", "On lattice sites, a larger slab moved those differences in rev-vdW-DF2 by a mean 0.11 eV (13% of their mean size) and at most 0.53 eV, in 18 cases, and the formation energies by a mean 0.09 eV (5% of their mean size) and at most 0.59 eV, in 20 cases.", "Between the atoms, a larger slab moved those differences in rev-vdW-DF2 by a mean 0.08 eV (4% of their mean size) and at most 0.37 eV, in 9 cases, and the formation energies by a mean 0.05 eV (4% of their mean size) and at most 0.20 eV, in 9 cases.", "With three times the starts, on the same potential, 1 of 119 states and 1 of 15 tops were new or over 0.05 eV lower."], "sites": [{"site_under_the_outermost_atoms_Å": 0.3, "the_guest_lies": "in the site", "formation_energy_eV": {"rev-vdW-DF2": 0.21, "RPBE": 0.31, "BEEF-vdW": 0.45, "r²SCAN+rVV10": 0.24, "range": "0.24 eV, 79% of their mean size", "signs": "agree"}, "energy_over_that_at_4.4_Å_eV": {"rev-vdW-DF2": -1.77, "RPBE": -1.65, "BEEF-vdW": -1.6, "r²SCAN+rVV10": -2.03, "range": "0.43 eV, 24% of their mean size", "signs": "agree"}, "in_rev-vdW-DF2": {"move_off_the_site_Å": 0.23, "height_over_the_clean_face's_outermost_atoms_Å": -0.02, "nearest_neighbours_Å": {"Ir": [2.68, 2.68, 3.02, 3.02], "Al": [2.82, 2.82, 2.91, 2.91, 2.91, 2.91]}, "bader_charge_e": 1.29, "largest_move_of_a_film_atom_Å": 0.34, "it_and_its_neighbours_Å": "Hf 0.00 0.00 -0.02; Ir -2.18 1.54 -0.27; Ir 2.18 -1.54 -0.27; Al 1.24 -0.88 -2.40; Al -1.24 0.88 -2.40; Al 2.74 0.98 0.10; Al 0.01 2.91 0.10; Al -0.01 -2.91 0.10; Al -2.74 -0.98 0.10; Ir 1.19 1.68 -2.23; Ir -1.19 -1.68 -2.23"}}, {"site_under_the_outermost_atoms_Å": 2.3, "the_guest_lies": "in the site", "formation_energy_eV": {"rev-vdW-DF2": 0.56, "RPBE": 0.65, "BEEF-vdW": 0.73, "r²SCAN+rVV10": 0.69, "range": "0.17 eV, 26% of their mean size", "signs": "agree"}, "energy_over_that_at_4.4_Å_eV": {"rev-vdW-DF2": -1.41, "RPBE": -1.3, "BEEF-vdW": -1.31, "r²SCAN+rVV10": -1.58, "range": "0.28 eV, 20% of their mean size", "signs": "agree"}, "in_rev-vdW-DF2": {"move_off_the_site_Å": 0.44, "height_over_the_clean_face's_outermost_atoms_Å": -1.9, "nearest_neighbours_Å": {"Ir": [2.6, 2.6, 2.91, 2.91], "Al": [2.79, 2.79, 2.79, 2.79, 2.9, 2.9, 2.92, 2.92]}, "bader_charge_e": 1.34, "largest_move_of_a_film_atom_Å": 0.49, "it_and_its_neighbours_Å": "Hf 0.00 0.00 -1.90; Ir -1.16 -1.64 -0.25; Ir 1.16 1.64 -0.25; Al 0.00 2.77 -2.25; Al 2.61 0.93 -2.25; Al 0.00 -2.77 -2.25; Al -2.61 -0.93 -2.25; Al -1.40 0.99 0.44; Al 1.40 -0.99 0.44; Ir 2.35 -1.66 -2.35; Ir -2.35 1.66 -2.35; Al -1.21 0.86 -4.42; Al 1.21 -0.85 -4.42"}}, {"site_under_the_outermost_atoms_Å": 4.4, "the_guest_lies": "in the site", "formation_energy_eV": {"rev-vdW-DF2": 1.98, "RPBE": 1.95, "BEEF-vdW": 2.05, "r²SCAN+rVV10": 2.27, "range": "0.32 eV, 16% of their mean size", "signs": "agree"}, "in_rev-vdW-DF2": {"move_off_the_site_Å": 0.2, "height_over_the_clean_face's_outermost_atoms_Å": -4.23, "nearest_neighbours_Å": {"Ir": [2.77, 2.77, 2.86, 2.86, 3.07, 3.08], "Al": [2.77, 2.77, 2.77, 2.77, 2.78, 2.78, 2.83, 2.83]}, "bader_charge_e": 1.31, "largest_move_of_a_film_atom_Å": 0.31, "it_and_its_neighbours_Å": "Hf 0.00 0.00 -4.23; Ir -1.19 -1.68 -2.37; Ir 1.19 1.68 -2.37; Al 2.60 0.95 -4.37; Al 0.02 2.77 -4.37; Al -2.60 -0.95 -4.37; Al -0.02 -2.77 -4.37; Al 1.31 -0.92 -1.96; Al -1.31 0.92 -1.96; Al 1.25 -0.88 -6.61; Al -1.25 0.88 -6.61; Ir -2.33 1.65 -4.40; Ir 2.33 -1.65 -4.40; Ir 1.21 1.71 -6.47; Ir -1.21 -1.71 -6.47"}}], "run_times": ["rev-vdW-DF2 single points on a crystal at several volumes in VASP, 3 runs (1 to 2 atoms): 280 to 395 s each on 16 vCPUs (AMD EPYC, Intel Xeon).", "RPBE single points on a crystal at several volumes in VASP, 3 runs (1 to 2 atoms): 24 to 37 s each on 16 vCPUs (AMD EPYC).", "BEEF-vdW single points on a crystal at several volumes in VASP, 3 runs (1 to 2 atoms): 226 to 448 s each on 16 vCPUs (AMD EPYC, Intel Xeon).", "r²SCAN+rVV10 single points on a crystal at several volumes in VASP, 3 runs (1 to 2 atoms): 80 to 334 s each on 16 vCPUs (AMD EPYC, Intel Xeon).", "a search with the learned potential PET-MAD, 4 runs (48 atoms): 28 to 47 s each on 16 vCPUs (AMD EPYC, Intel Xeon).", "rev-vdW-DF2 relaxation of a slab in VASP, with the learned potential PET-MAD choosing the steps, 5 runs (48 atoms): 239 to 588 s each on 16 vCPUs (AMD EPYC, Intel Xeon).", "rev-vdW-DF2 single point on a slab in VASP, with Bader's charges by critic2, 4 runs (48 atoms): 257 to 466 s each on 16 vCPUs (AMD EPYC, Intel Xeon).", "RPBE, BEEF-vdW and r²SCAN+rVV10 single points on a slab in VASP, 4 runs (48 atoms): 1,419 to 1,876 s each on 16 vCPUs (AMD EPYC, Intel Xeon).", "rev-vdW-DF2 test for spin in VASP, 4 runs (48 atoms): 458 to 706 s each on 16 vCPUs (AMD EPYC, Intel Xeon)."]}